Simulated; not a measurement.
{"formula": "Ba6Ca6Mg(CO3)13", "space_group": "R3", "property": "refractive index and optical absorption", "method": {"name": "r²SCAN by independent particles, moved to HSE06's gap, without excitons, local fields, phonons or spin–orbit coupling", "program": "dft", "known_error": "In our tests on 54 crystals with direct gaps over 1.2 eV, it missed the refractive index measured below the gap by 3% on average, while Abbe numbers were about a quarter too high, and absorption near the edge was often only half the measured."}, "notes": ["Local fields, which are strong in a molecule or a molecular ion, would lower the index most along its bonds, and can halve the birefringence, though they hardly changed a carbonate's.", "The onsets share the error of HSE06's gap. In our tests on 19 crystals other than halides to which it gave over 6 eV, HSE06 missed the measured gap, mostly an edge of absorption, by 0.65 eV on average, and was usually too narrow.", "Coordinates of k are in the reciprocal axes of the conventional cell.", "The remaining notes are on the crystal's structure and ground state.", "The gap in r²SCAN is typically 20 to 30% too narrow, by our tests."], "values": {"refractive_index_at_long_wavelengths": 1.66, "electronic_permittivity": 2.75, "refractive_index_at_589_nm": 1.67, "refractive_index_at_589_nm_by_polarisation": {"across c": 1.72, "along c": 1.57}, "birefringence_at_long_wavelengths": 0.147, "birefringence_at_589_nm": 0.154, "abbe_number": 66, "onset_of_direct_absorption_at_1_per_μm_eV": 7.25, "onset_above_band_gap_eV": 0.58, "onset_of_direct_absorption_at_10_per_μm_eV": 8.12, "direct_absorption_at_589_nm_per_μm": 0, "efficiency_of_an_ideal_solar_cell_0.5_μm_thick_by_direct_absorption_percent": 0.0}, "measured": ["Measured on Ba6Ca6Mg(CO3)13 (benstonite, R-3): refractive index 1.69 (at 589 nm, in the basal plane).", "Measured on Ba6Ca6Mg(CO3)13 (benstonite, R-3): refractive index 1.527 (at 589 nm, along c).", "Measured on Ba6Ca6Mg(CO3)13 (benstonite, R-3): refractive index 1.523 (at 589 nm, along c)."], "structure": {"cell": {"a": 18.304, "c": 8.646}, "sites": [["Ba", "9b", 0.053, 0.1749, 0], ["Ba", "9b", 0.1812, 0.1267, 0.4033], ["Ca", "9b", -0.0004, 0.579, 0.3449], ["Ca", "9b", 0.0877, 0.3357, 0.393], ["Mg", "3a", 0, 0, 0.6819], ["C", "3a", 0, 0, 0.1645], ["C", "9b", 0.0284, 0.5955, 0.843], ["C", "9b", 0.0515, 0.1807, 0.5534], ["C", "9b", 0.1003, 0.3634, 0.8982], ["C", "9b", 0.1807, 0.1286, 0.8344], ["O", "9b", 0.0028, 0.5188, 0.8794], ["O", "9b", 0.0059, 0.8008, 0.8124], ["O", "9b", 0.0186, 0.7922, 0.1532], ["O", "9b", 0.0214, 0.309, 0.9205], ["O", "9b", 0.0333, 0.103, 0.5381], ["O", "9b", 0.0452, 0.687, 0.153], ["O", "9b", 0.0789, 0.0555, 0.1618], ["O", "9b", 0.0931, 0.5528, 0.1861], ["O", "9b", 0.1046, 0.0675, 0.8184], ["O", "9b", 0.1247, 0.4421, 0.9189], ["O", "9b", 0.1352, 0.4631, 0.2579], ["O", "9b", 0.1529, 0.3391, 0.8652], ["O", "9b", 0.208, 0.4285, 0.5495]], "relaxed_in": "r²SCAN", "starting_structure": "a calculated one from the Materials Project"}, "ground_state": {"method": "r²SCAN", "program": "dft", "energy_above_hull_meV_per_atom": 2, "magnetic_order": "none"}, "notes_on_the_results": {"notes": ["Every transition is moved up by 1.31 eV, which makes the least direct gap 6.71 eV, as in HSE06. The band gap in HSE06 is 6.67 eV, and without phonons nothing is absorbed between the two.", "The transition across r²SCAN's least direct gap, at a point near k = (0, 0, 0.63), is forbidden or nearly so: its Kane energy 2|p|²/m is under 0.01 eV. The first transition at that point whose mean Kane energy is 1 eV or more lies 1.80 eV higher.", "Direct absorption that is under 1 per μm, but can still matter in a thick piece, begins at the least direct gap of 6.71 eV.", "Some polarisation reaches 1 per μm at 7.21 eV, and at 7.49 eV all of them do, a spread of 0.29 eV. By axis, it is first reached at 7.21 eV across c and 7.49 eV along c.", "Up to 14 eV, the mean ε₂, smoothed by 0.1 eV, has a peak of 4.5 at 9.0 eV."]}, "run_times": {"this_property": ["HSE06 single point with band energies (65 atoms, 7 k-points, bands at 6 k-points): 1.9 min on 32 vCPUs (AMD EPYC).", "r²SCAN single point with independent-particle optics (65 atoms, 28 k-points, 451 bands, k·p interpolation between the k-points): 93 s on 16 vCPUs (AMD EPYC).", "r²SCAN single point with independent-particle optics (65 atoms, 28 k-points, 1 k-point for the optics, 177 empty bands): 65 s on 16 vCPUs (AMD EPYC).", "Together these used 1.7 vCPU-hours."]}}